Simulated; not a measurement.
{"formula": "Ba2PdTeO6", "space_group": "C2/m", "property": "Bader charges", "method": {"name": "r²SCAN, with Bader's analysis of the density", "program": "our DFT code", "known_error": "In our tests on over 100 crystals, our DFT code's and VASP's mean charges of an element differed by 0.01 e in the median, and by about 0.3 e at most, in perchlorates, where our DFT code's match a calculation with all the electrons."}, "notes": ["A Bader charge is not an oxidation state: in a salt it's usually smaller, and in an alloy it also counts how the atoms share the space.", "Our own script averages the atoms' charges, and gives any maximum of the density on a bond between two like atoms of a non-metal or metalloid to those atoms.", "The values leave out spin–orbit coupling.", "The remaining notes are on the crystal's structure and ground state.", "r²SCAN can choose the wrong magnetic order, or give one to a crystal that really has none."], "caution": "The crystal's structure or ground state is in some doubt; see the notes after the results.", "values": {"mean_charges_e": {"Ba": 1.63, "Pd": 1.01, "Te": 3.34, "O": -1.27}, "mean_basin_volumes_Å3": {"Ba": 23.0, "Pd": 14.4, "Te": 8.5, "O": 13.4}}, "structure": {"cell": {"a": 10.289, "b": 5.895, "c": 10.599, "beta": 111.39}, "sites": [["Ba", "4i", 0.1272, 0, 0.3828], ["Ba", "4i", 0.2729, 0, 0.8452], ["Pd", "4i", 0.4143, 0, 0.214], ["Te", "2a", 0, 0, 0], ["Te", "2d", 0, 0.5, 0.5], ["O", "4i", 0.2023, 0, 0.0623], ["O", "4i", 0.3803, 0, 0.6043], ["O", "8j", 0.0088, 0.2274, 0.135], ["O", "8j", 0.1148, 0.2702, 0.6219]], "relaxed_in": "r²SCAN", "starting_structure": "a calculated one from the Alexandria database"}, "ground_state": {"method": "r²SCAN", "program": "our DFT code", "energy_above_hull_meV_per_atom": 62, "magnetic_order": "antiferromagnetic"}, "notes_on_the_results": {"notes": ["The remaining notes are on the crystal's structure and ground state.", "The crystal's relaxation began in space group R-3m with 20 atoms in the primitive cell, and didn't keep that symmetry.", "Without a U, the gap in r²SCAN of a compound with moments on an open d shell can be several times too narrow."]}, "run_times": {"this_property": ["Our DFT code, r²SCAN single point with Bader charges (40 atoms, 80 k-points, spin-polarised): 1.8 min on 16 vCPUs (AMD EPYC)."]}}